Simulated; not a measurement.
{"what": "Modifying a surface, as before an etch: added HCl, on AlN(10-10), with one NH₂ on each top Al and one H on each top N", "coverage": "4 HCl molecules in the cell, which is 4.3 per nm², or 2/3 for each (1×1) cell of the unreconstructed face", "series": "The coverage changes, through 1, 2, 4, 6 and 8 in the cell.", "method": "Plane-wave PAW DFT in our DFT code, with a smooth cutoff centred on 570 eV, a Γ-centred 2×2 mesh, a dipole correction, and Gaussian smearing of 0.02 eV, extrapolated to zero. Slabs and gases were relaxed in r²SCAN+rVV10. RPBE, rev-vdW-DF2 and HSE06 are single points on the r²SCAN+rVV10 structures and lattice, and of those only rev-vdW-DF2 has dispersion. The cell keeps the untreated lattice, so a modified layer can be strained. Energies have no zero-point, thermal or spin–orbit terms, and none is a barrier. Each slab's energy had a search for lower electronic states, spin-polarised ones included (a lighter one in HSE06). Each gas is the lowest of a few shapes, in each functional's own lowest spin, which needn't be the measured ground state.", "starting_surface": "Al₄₈H₃₆N₆₀, over 92.6 Å². The slab was cut from the bulk crystal, with 4 bilayers and the same ending on its back. That and the lowest 2 bilayers are held. The best arrangements from annealing with the learned potential PET-MAD-S were at most 0.01 eV lower in DFT.", "search": "Basin hopping with short anneals, on the learned potentials PET-MAD-XS and PET-MAD-S (1.6), which have no spin, tried 8,630 structures, with the added atoms on the surface, in its bonds and beneath it. The lowest structures on like materials, at a neighbouring coverage (after a further search) and with other added elements were also tried here, first on a learned potential. The structure shown was missed by this coverage's own search, and found by a further search from a neighbouring coverage's lowest. The surface's own atoms could move, but none was added or lost. A structure didn't count if a molecule had come off (but for a hydride that hydrogen bonds hold), if two like added atoms had bonded, if one lay among the held atoms, or if it stood over 6 Å above the starting top. DFT calculated 20 of them and relaxed 17, with PET-MAD-S choosing the optimiser's steps. The lowest in this cell needn't be the real surface's form, nor one that it can reach.", "known_errors": "This surface's values haven't been checked against measurements. On elemental metals, r²SCAN+rVV10 overbound 14 measured adatoms by a mean 12% of their bonds (0.41 eV), and RPBE erred by 5%. Against nine measured enthalpies of reactions among main-group gases, the bare electronic energies were off by a mean 2% (0.16 eV) in r²SCAN+rVV10, 8% in RPBE, 5% in rev-vdW-DF2 and 2% in HSE06. Against four of tungsten's fluorides, which also lack spin–orbit coupling, r²SCAN+rVV10 overbound by a mean 7% (0.9 eV). Removal energies haven't been checked against measurements, and aren't etch rates. They can jump by several eV between coverages, with how well the hole heals. Of about 1,600 whose remaining atoms another calculation also reached, a fifth were over 10% lower with the rest in its lowest known form. RPBE's removal energies can be far below the others'. In one test each on Si, TiN and HfO₂, relaxing the slabs in RPBE at its own volume raised them by 1, 5 and 19% (up to 0.65 eV), which closed under a fifth of that difference. A second search, twice as hard and from another seed, ended over 0.05 eV a cell above or below the first in 3 of 78 plain overlayers, and in 33 of 76 rebuilt layers. Those 33 differed by a median 3% of the mean reaction energy (0.04 eV), and four by over 10%. On the same structures and one k-point, VASP differed from our DFT code by a mean 0.7% in both 173 reaction energies (0.01 eV) and 100 removal energies (0.03 eV).", "lowest_structure_in_r²SCAN+rVV10": "The added atoms lie on the surface, and break none of its back bonds. Still whole: 0 of the 4 HCl. Formed, and still on the surface: 5 NH₃ (4 bonded to an atom of the surface).", "reaction_energies_eV (negative is downhill)": [{"reaction": "HCl(g) → HCl(surface, split or whole)", "mean_from_the_starting_surface": {"r²SCAN+rVV10": -1.57, "RPBE": -0.98, "rev-vdW-DF2": -1.47, "HSE06": -1.3}, "methods_on_its_sign": "they agree", "mean_from_2_to_4_in_the_cell": {"r²SCAN+rVV10": -1.46, "RPBE": -0.89, "rev-vdW-DF2": -1.36, "HSE06": -1.19}}], "taking_off_an_atom": {"about": "The energy to take one atom of the surface into the gas, alone or with ligands from within 5 Å. PET-MAD-S ranked up to 12 unlike atoms that have enough within that reach, mostly with only their own and the nearest others, and DFT relaxed what the easiest of those left behind. That had no further search, so each value is an upper bound on its reaction's energy in this cell. A lone atom was taken from a modified site. Bonds and moves are net changes, since a like atom can drop into the hole. Only these products were tried.", "from_this_surface": [{"leaves_as": "AlCl₃(g)", "its_unpaired_electrons_in_r²SCAN+rVV10": 0, "energy_eV": {"r²SCAN+rVV10": 5.62, "RPBE": 3.39, "rev-vdW-DF2": 5.25, "HSE06": 4.72}, "methods_on_the_sign": "they agree", "bonds_cut": {"Al–N": 4}, "its_ligands": "It had none of its 3 ligands, and took 3 from other atoms.", "atoms_tried": 3, "largest_move_of_the_rest_Å": 3.6, "with_the_rest_in_its_lowest_known_form": {"about": "Another calculation reached a lower structure of the remaining atoms, by taking AlCl₃ off the surface with added HCl (4 in the cell), in another structure of that surface. Getting there from this one may take several hops, which weren't calculated.", "energy_eV": {"r²SCAN+rVV10": 4.63, "RPBE": 2.47, "rev-vdW-DF2": 4.32, "HSE06": 3.69}}}, {"leaves_as": "NH₃(g)", "its_unpaired_electrons_in_r²SCAN+rVV10": 0, "energy_eV": {"r²SCAN+rVV10": 0.59, "RPBE": 0.01, "rev-vdW-DF2": 0.55, "HSE06": 0.33}, "methods_on_the_sign": "too near zero to tell", "bonds_cut": {"Al–N": 1, "N–H": 1}, "net_bonds_gained_by_the_rest": {"Al–Cl": 1}, "its_ligands": "It had 2 of its 3 ligands, and took 1 from other atoms.", "atoms_tried": 9, "largest_move_of_the_rest_Å": 2.91}]}, "the_modified_layer": {"about": "All in r²SCAN+rVV10, as means over each group. For the surface's own atoms, two numbers are the values before and after the modification. Bonds are judged by distance. A back bond joins two of the starting surface's atoms, other than H and terminal groups, and counts as broken once it's 25% longer or another atom has gone into it. ICOHP (more negative for a stronger covalent bond, and not a bond energy) and the bond order ICOBI come from our DFT code's own, still provisional projection, and compare only between bonds of the same elements. Bader's charges are left out where their basins are in doubt. Löwdin's depend on the projection, and show only trends.", "added_atoms": [{"atoms": "3 Cl, held by hydrogen bonds alone", "Bader_charge_e": -0.76, "Löwdin_charge_e": -0.6}, {"atoms": "1 Cl, bonded to 1 Al", "height_over_those_Å": 2.01, "Bader_charge_e": -0.82, "Löwdin_charge_e": -0.32, "Cl–Al": {"length_Å": 2.175, "ICOHP_eV": -6.66, "ICOBI": 0.76}}, {"atoms": "4 H, bonded to 1 N", "height_over_those_Å": 0.32, "Bader_charge_e": 0.43, "Löwdin_charge_e": 0.32, "H–N": {"length_Å": 1.033, "ICOHP_eV": -8.6, "ICOBI": 0.8}}], "lowest_and_highest_added_atom_over_the_starting_top_Å": [-0.52, 1.74], "mean_distance_to_the_nearest_like_added_atom_Å": {"H": 3.63, "Cl": 3.94}, "the_surface's_atoms": [{"atoms": "1 Al, bonded to 1 Cl of the added atoms", "rise_Å": -0.04, "Bader_charge_e": [2.51, 2.5], "change_of_Löwdin_charge_e": -0.08, "back_bonds_an_atom": {"before": 3.0, "kept": 3.0}, "kept_back_bonds": {"to": "N", "length_Å": [1.898, 1.88], "ICOHP_eV": [-5.41, -5.51], "ICOBI": [0.581, 0.603]}}, {"atoms": "3 N, bonded to 1 H of the added atoms", "rise_Å": 0.11, "Bader_charge_e": [-1.55, -1.45], "change_of_Löwdin_charge_e": 0.22}, {"atoms": "1 lifted N, bonded to 1 H of the added atoms", "rise_Å": 2.14, "Bader_charge_e": [-1.55, -1.12], "change_of_Löwdin_charge_e": 0.17}], "broken_back_bonds_in_the_cell": 0, "held_by_hydrogen_bonds_alone": {"NH₃": 1, "Cl⁻": 3}}, "levels_eV": {"about": "The edges are the highest filled and lowest empty levels on the mesh, from the vacuum over the top face. The whole slab's are often states of its untreated back, so the upper half's take only levels with a third or more of their weight above about the starting slab's middle, and can jump by 1 eV or more as a level crosses that share. They are a thin slab's, which may be surface states, and aren't the bulk's ionisation energy or electron affinity.", "edges": {"r²SCAN+rVV10": {"before": {"whole_slab": [-5.29, -1.14], "upper_half": [-5.29, -1.14]}, "after": {"whole_slab": [-6.71, -2.77], "upper_half": [-6.71, -2.25]}}, "HSE06": {"before": {"whole_slab": [-5.93, -1.02], "upper_half": [-5.93, -1.02]}, "after": {"whole_slab": [-7.33, -2.72], "upper_half": [-7.33, -2.15]}}}, "rise_of_the_vacuum_level_over_the_held_atoms'_potential": {"r²SCAN+rVV10": 1.69, "RPBE": 1.66, "rev-vdW-DF2": 1.63, "HSE06": 1.74}}, "other_structures": {"others_that_r²SCAN+rVV10_relaxed_to_within_0.01_to_0.2_eV_a_cell": 5, "some_with_other_sites_or_bonds (which needn't be the next lowest)": [{"r²SCAN+rVV10_energy_above_this_one_eV_a_cell": 0.03, "added_atoms": "4 Cl held by hydrogen bonds alone; 4 H bonded to 1 N. Broken bonds of the surface's own: 0."}, {"r²SCAN+rVV10_energy_above_this_one_eV_a_cell": 0.16, "added_atoms": "4 H bonded to 1 N; 2 Cl bonded to 1 Al; 2 Cl held by hydrogen bonds alone. Broken bonds of the surface's own: 3."}]}, "structure": {"about": "Relaxed in r²SCAN+rVV10, in Cartesian Å, and without its 96 deepest atoms.", "cell": [[10.556, 0.0, 0.0], [-4.685, 8.773, 0.0], [0.0, 0.0, 34.0]], "added": ["H -3.54 8.60 17.78", "Cl 0.03 5.24 16.61", "Cl 3.63 7.23 16.55", "Cl 3.20 1.35 16.43", "H 3.50 5.12 15.81", "H -1.55 8.03 15.71", "H -0.55 1.90 15.52", "Cl 6.10 5.11 15.52"], "others": ["H -3.57 7.01 18.11", "N -3.82 7.70 17.41", "H 5.72 7.67 17.32", "H 5.16 0.06 16.01", "H -2.91 7.26 15.99", "H 7.77 1.99 15.93", "H 0.20 3.32 15.90", "H 3.26 3.47 15.88", "H 8.36 0.47 15.84", "H 2.02 4.55 15.80", "H -1.50 6.39 15.78", "H 1.16 1.99 15.72", "H 1.91 8.10 15.63", "H 0.58 7.24 15.59", "N 2.95 4.33 15.42", "N -2.03 7.18 15.37", "N 0.92 8.19 15.35", "N 0.32 2.45 15.34", "N 8.26 1.34 15.32", "H 4.57 7.67 14.45", "H 4.23 1.83 14.43", "H -0.74 4.85 14.42", "H 1.56 0.48 14.40", "H 6.97 3.44 14.32", "Al 8.02 1.47 13.53", "Al 5.68 5.82 13.50", "Al 2.87 4.53 13.50", "Al 0.66 8.68 13.50", "Al -2.17 7.32 13.49", "Al 0.21 2.91 13.47", "N 4.80 7.49 13.46", "N 4.44 1.60 13.45", "N -0.69 4.57 13.42", "N 1.64 0.22 13.42", "N 7.13 3.13 13.36", "N 2.02 6.10 13.34", "N 1.87 3.14 12.65", "N 4.57 4.58 12.64", "N -0.52 7.51 12.62", "N -3.24 6.06 12.61", "N 6.96 0.22 12.60", "N -0.89 1.67 12.60", "Al 2.76 1.49 12.59", "Al 3.11 7.30 12.59", "Al 10.52 0.01 12.59", "Al 5.45 2.93 12.59", "Al 0.42 5.87 12.58", "Al -2.34 4.41 12.57"]}, "run_times": ["r²SCAN+rVV10 relaxation of the starting surface in our DFT code, with other functionals' single points (144 atoms): 499 s on 16 vCPUs (AMD EPYC).", "r²SCAN+rVV10 relaxations of a gas in our DFT code, with other functionals' single points, 3 runs (2 to 4 atoms): 56 to 291 s each on 8 vCPUs (AMD EPYC).", "relaxations with the treatment undone, on the learned potential PET-MAD-S (1.6): 67 s on 16 vCPUs (AMD EPYC).", "HSE06 single points in our DFT code, from r²SCAN+rVV10's states (144 atoms): 369 s on 32 vCPUs (Intel Xeon).", "basin hopping on the learned potentials PET-MAD-XS and PET-MAD-S (1.6), 5 runs (152 atoms): 3,770 to 8,163 s each on 16 vCPUs (AMD EPYC).", "r²SCAN+rVV10 relaxations of a coverage's candidates in our DFT code, with other functionals' single points, 2 runs (152 atoms): 869 to 3,168 s each on 16 vCPUs (AMD EPYC 9755, Intel Xeon).", "relaxations with a learned potential, and not DFT, 3 runs (152 atoms): 2 to 4 s each on one shared H100.", "r²SCAN+rVV10 relaxations of the surfaces that products leave behind, in our DFT code, with other functionals' single points (148 atoms): 2,159 s on 16 vCPUs (Intel Xeon Platinum 8488C).", "HSE06 single points in our DFT code, from r²SCAN+rVV10's states (152 atoms): 76 s on one H100."]}